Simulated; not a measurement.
{"film": "amorphous In–Zn oxide (In:Zn = 1:1)", "defect": "one added H", "method": "Plane-wave PAW DFT in VASP 6.6.1, with the potentials In_d, Ga_d_GW, Zn, O and H, at 450 eV, in a periodic amorphous cell of about 72 metal atoms, made self-consistent at the one k-point (¼, ¼, ¼). Each run begins with a rough one in PBEsol, which in a charged cell gives a BRMIX warning, as it starts from neutral atoms. Every run is a single point at a structure that r²SCAN relaxed in our DFT code, in a cell that a learned potential had quenched. A defect's structure is a minimum from a search about one site. It needn't be the lowest there, nor its charge the stable one. The cell has one defect for about 100 O, and a uniform background cancels any charge. Its O are matched to the perfect film's by the least movement, which also names any vacant site, and a distance from the defect is from the nearest of that site and its H. r²SCAN and LAK are meta-GGAs, and HSE06 is a screened hybrid. A shift is a core electron's binding energy, as XPS sees it, less its element's mean in the perfect cell. An initial-state shift has no hole, and is that of the depth of r²SCAN's 1s level, for the metals too. A shift with the hole comes from the cost in total energy of taking an electron from one atom's O 1s, In 3d, Ga 2p or Zn 2p shell and out of the cell, while the valence electrons relax, without spin, and the atoms and the other core electrons are held. That cost less the 1s level's depth is set against its mean over eight O, or two atoms of that metal, drawn at random from the perfect cell, and the difference is added to the initial-state shift. A defect's cell is aligned with the perfect one on the levels of the half of the atoms that lie furthest from the defect. The atoms described are any hydroxyl's O, the nearest metal to any H on metal and, where electrons are trapped, the nearby metal or pair of metals whose spheres gain most s electrons in r²SCAN. Beside an H, those must also match the metals that hold the electrons in our DFT code. If that leaves no O or no metal, the most changed one is added, which is that within 4 Å whose 1s level the defect moves most, up or down. In, Ga and Zn count as bonded to O within 2.65, 2.35 and 2.5 Å, and to H within 2.45, 2.2 and 2.25, and H to O within 1.3.", "film's_making": "The film is modelled by 7 cubic, periodic and stoichiometric cells of 162 atoms, with no surface and no hydrogen of their own. A learned potential cooled each from a melt, at 10 K/ps from 1,900 to 700 K, at no pressure. 5 more of this film's cells were dropped for beginning to crystallise. r²SCAN relaxed the cells to zero pressure, though a cube keeps a shear stress of about 1 GPa, and aged them: it put a vacancy (neutral, and +2) or a proton at each O, or a hydride beside each metal atom, relaxed, undid that and relaxed again, and kept any form that was over 0.04 eV lower with no O–O or metal–metal bond. A wider search can still find lower ones. A sputtered or ALD film isn't made so, and its structure may differ.", "known_errors": "An initial-state shift can have the wrong sign beside a defect: in our first 450 or so defects, r²SCAN's hole added 0.4 to 1.0 eV at a hydroxyl, and took 0.3 to 1.0 eV from a metal with trapped electrons, 0.2 ± 0.1 from a hydride's metal and 0.1 ± 0.2 from an O beside a vacancy. Beside a charged defect that was alone, with no free carriers, the shifts would be roughly 0.2 eV higher for each positive charge and lower for each negative one, which can be 100% of them, and that isn't added. The few drawn atoms leave the zero of the shifts with a hole unsure by about 0.04 eV, or 8% of a shift of 0.5 eV. In five defects' cells, a cutoff of 600 eV or four k-points moved r²SCAN's shifts by at most 0.01 eV, or 2% of their mean size. Between gases, such shifts were within about 5% of those of PySCF with all electrons, though each metal had only two or three gases. No larger cell was tried, and no second code has repeated a film.", "lab_check": "Against hydroxyls' measured O 1s shifts in eight crystalline hydroxides and oxyhydroxides, r²SCAN's were 14% (0.16 eV) off on average, mostly too small, which passes our bar of 25%. LAK's and HSE06's were 12% off. In amorphous InGaZnO₄, ZnGa₂O₄ and ZnAl₂O₄, seven separations of O 1s from a metal's line, less the same in that metal's own oxide, were 92% (0.23 eV) off in r²SCAN, which misses that bar, though the sources themselves scatter by 0.1 to 0.3 eV. The shifts of metal–metal bonds in GaSe and InSe had the right sign and were 33% too small, but are too few for a test. No shift at a vacancy or a hydride was checked.", "series": "XPS shifts: added H atoms in amorphous In–Zn oxide (In:Zn = 1:1)", "cell": {"name": "cell 1, site 87", "atoms_with_no_defect": "In36 Zn36 O90", "side_Å": 12.82, "film's_density_g/cm³": 6.32}, "charge": "−1", "hydrogen_is": "H on metal", "atoms_within_4_Å_of_the_defect_or_described_below,_by_their_numbers_in_this_cell,_xyz_in_Å": "H 162: 0.00 0.00 0.00; Zn 69: 0.93 -0.58 1.26; In 4: -0.26 1.11 -1.45; O 113: -2.29 1.32 -0.68; O 87: 1.10 -2.43 0.98; O 73: 1.79 0.88 -2.09; O 109: 2.68 0.29 1.21; O 94: 0.02 -0.37 2.94; O 150: -1.56 -2.09 -1.52; In 27: -2.92 -0.82 -0.42; Zn 56: 2.76 1.25 -0.48; In 8: -0.53 -3.22 -0.02; O 98: -0.68 2.66 1.93; O 105: -2.16 -2.27 1.26; O 154: -0.33 3.22 -1.27; O 153: -0.87 0.66 -3.33; Zn 46: -1.84 -1.16 2.75; In 19: -1.95 3.21 0.32; O 141: 2.26 3.08 0.30; Zn 63: 2.01 -2.43 -2.20", "about_this_form": ["This form came from a search for H on metal, which usually isn't the lowest at this charge: in r²SCAN a hydroxyl beside a metal–metal bond is often lower.", "The film doesn't go back once this defect is undone, so its changes include a lasting rearrangement."], "atoms": [{"line": "O 1s of atom 150", "is": "the most changed O within 4 Å", "neighbours_(and_how_many_O_each_metal_has)": "In at 2.14 Å (6 O), In at 2.16 Å (6 O), In at 2.17 Å (6 O)", "from_the_defect_Å": 3.02, "in_the_perfect_film": "Zn at 2.03 Å (4 O), In at 2.17 Å (5 O), In at 2.20 Å (6 O), In at 2.41 Å (6 O)", "moved_from_there_Å": 2.04, "initial-state_shift_in_r²SCAN_eV": -0.64, "of_which_the_change_from_the_perfect_film_eV": -0.66, "shift_with_the_hole_eV": {"r²SCAN": -0.83, "LAK": -0.82, "HSE06": -0.83}}, {"line": "Zn 2p of atom 69", "is": "the nearest metal to an H on metal", "neighbours": "O at 1.88, 1.92 and 1.95 Å; H at 1.67 Å; nearest metal Zn at 2.96 Å", "from_the_defect_Å": 1.67, "in_the_perfect_film": "O at 1.91, 1.93, 1.97 and 2.03 Å; nearest metal In at 3.02 Å", "moved_from_there_Å": 0.18, "initial-state_shift_in_r²SCAN_eV": 0.12, "of_which_the_change_from_the_perfect_film_eV": 0.52, "shift_with_the_hole_eV": {"r²SCAN": -0.24, "LAK": -0.32, "HSE06": -0.24}}], "other_atoms_within_4_Å": {"columns": "the atom (and its neighbours), its distance from the defect in Å, its initial-state shift in r²SCAN, and the change in that from the perfect film, in eV", "rows": ["In 4 (4 O and 1 H, was 5 O) 1.84 0.03 0.17", "O 113 (In4) 2.73 0.09 0.14", "O 87 (In2Zn) 2.84 -0.50 0.20", "O 73 (InZn3) 2.89 -0.01 -0.09", "O 109 (Zn4) 2.95 0.34 -0.04", "O 94 (In2Zn2) 2.96 -0.23 0.06", "In 27 (6 O) 3.06 0.02 -0.43", "Zn 56 (4 O) 3.07 -0.12 0.04", "In 8 (6 O) 3.26 -0.48 -0.29", "O 98 (In2Zn) 3.35 -0.38 -0.03", "O 105 (In2Zn2) 3.37 -0.03 -0.10", "O 154 (In4) 3.48 0.25 0.00", "O 153 (InZn2) 3.50 -0.70 0.20", "Zn 46 (4 O) 3.51 0.04 -0.05", "In 19 (6 O) 3.77 -0.11 0.00", "O 141 (In2Zn2) 3.83 -0.07 -0.01", "Zn 63 (4 O) 3.84 -0.08 0.10"]}, "initial-state_shifts_in_r²SCAN_of_the_cell's_90_O": {"mean_change_from_the_perfect_film_of_the_11_within_4_Å_eV": -0.03, "greatest_eV": {"here": 0.58, "at_the_same_sites_in_the_perfect_film": 0.59}, "number_over_+0.8_eV": {"here": 0, "at_the_same_sites_in_the_perfect_film": 0}}, "rough_addition_to_the_shifts_beside_the_defect_if_it_were_alone,_with_no_background_or_free_carriers,_as_a_point_charge_in_the_film's_calculated_static_permittivity_eV": -0.18, "mean_seconds_for_one_hole_on_16_vCPUs,_with_the_last_two_starting_from_r²SCAN's_orbitals": {"the start in PBEsol": 174, "r²SCAN": 428, "LAK": 394, "HSE06": 1712}, "run_times": ["r²SCAN ground state, with core levels and field gradients, in VASP, 2 runs (162 to 163 atoms): 533 to 546 s each on 16 vCPUs (AMD EPYC, Intel Xeon).", "single points with a core hole in r²SCAN, then LAK, then HSE06, in VASP, 2 runs (163 atoms): 2,185 to 3,231 s each on 16 vCPUs (AMD EPYC, Intel Xeon).", "LAK ground state, with core levels and field gradients, in VASP (163 atoms): 595 s on 16 vCPUs (AMD EPYC).", "HSE06 ground state, with core levels and field gradients, in VASP (163 atoms): 1,746 s on 16 vCPUs (AMD EPYC)."]}